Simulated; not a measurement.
{"formula": "Ag2Ta4O11", "space_group": "R-3c", "property": "point defect", "of": {"defect": "Ta on Ag's site"}, "method": {"name": "HSE06 supercell at one k-point, with the atoms held where r²SCAN left them after a search in PBEsol, and corrected for its size", "program": "VASP 6.6.1, with our DFT code for the band gap and the permittivities, and pydefect 0.10.1 for the correction"}, "notes": ["Charges from +4 to +2 were calculated, in a supercell of 102 atoms whose images lie 10.8 Å apart. There, at one mean-value k-point, away from Γ, VASP relaxed eleven defect structures with PBEsol, and then, with r²SCAN, the best at each charge that the defect held. A relaxation stops, often at its first step in the second functional, once it is predicted to gain under 4 meV more in the first or 8 meV in the second, and that gain is counted. One that runs out of steps may have up to 50 meV left. The size correction (after Kumagai and Oba) uses a static permittivity of 59 to 107 by axis.", "Where Ta has a partly filled d or f shell, its levels are less sure, since its structures and spins come from semilocal functionals, and a hybrid too can misplace such a shell.", "Each charge's spin was chosen at a k-point that splits degenerate levels, and in PBEsol unless another came close there, so a higher one may be the true one. Only the nearest neighbours are listed, so longer bonds may be left out.", "In such a compound of Ta, HSE06's gap may be too wide as well as too narrow, and the levels' depths err with it.", "The remaining notes are on the crystal's structure and ground state.", "r²SCAN puts Cu's and Ag's filled d levels too high, so such a compound's gap is typically 0.8 to 1.5 eV too narrow, and can close."], "caution": "Some of these results are doubtful; see the notes after them.", "structure": {"cell": {"a": 6.213, "c": 36.957}, "sites": [["Ag", "12c", 0, 0, 0.1707], ["Ta", "6b", 0, 0, 0], ["Ta", "18e", 0.3635, 0, 0.25], ["O", "12c", 0, 0, 0.0932], ["O", "18e", 0.752, 0, 0.25], ["O", "36f", 0.0347, 0.2768, 0.531]], "relaxed_in": "r²SCAN", "starting_structure": "a calculated one from the Materials Project"}, "values": {"host_band_gap_eV": 4.13, "stable_charges": null, "transition_levels": [{"charges": "+4/+3", "above_valence_band_eV": 3.4, "below_conduction_band_eV": 0.73}, {"charges": "+3/+2", "above_valence_band_eV": 4.07, "below_conduction_band_eV": 0.06}, {"charges": "+2/+1", "above_valence_band_eV": null, "below_conduction_band_eV": null}, {"charges": "+1/0", "above_valence_band_eV": null, "below_conduction_band_eV": null}]}, "ground_state": {"method": "r²SCAN", "program": "our DFT code", "energy_above_hull_meV_per_atom": 0, "magnetic_order": "none"}, "notes_on_the_results": {"notes": ["VASP then ran HSE06 on three of the defect's structures and on the perfect cell, with the atoms held. Those are the states that were stable in r²SCAN or might become so, with any other spin that lay lowest in PBEsol but that neither of the two could hold, and the hybrid hasn't tested any other charge. The valence-band top is the perfect cell's highest level, moved by r²SCAN's step from its k-point to the true top, and the gap of 4.1 eV is HSE06's by our DFT code. These values leave out spin–orbit coupling, which narrows the ground state's gap by 0.04 eV.", "As the Fermi level rises through the gap, the defect's charge seems to go from +4 to +3, then +2, then +1, then 0. (+4/+3) lies 3.40 eV above the valence-band top and 0.73 eV below the conduction-band bottom. (+3/+2) lies 4.07 eV above the valence-band top and 0.06 eV below the conduction-band bottom. (+2/+1) isn't settled: at a charge of +1, its electron might trap itself in so polar a crystal, and no distortion that would trap it was calculated. (+1/0) isn't settled: at a charge of +1, its electron might trap itself in so polar a crystal, and no distortion that would trap it was calculated. It isn't known whether the defect can turn negative.", "Counting from the valence-band top, the study from r²SCAN's energies, in the same gap, has (+4/+3) at 3.43 eV; (+3/+2) unsettled at 3.94 eV; (+2/+1) not settled; (+1/0) not settled. That study's energy at a charge of +3 isn't plain r²SCAN's, whose self-interaction tends to spread a carrier. The trapped electron's energy is taken from its orbital, as calculated in the same structure without that carrier. Not all of that study's levels are settled.", "At a charge of +4, it has 6 O at 1.99 to 2.14 Å, where Ag had 7 O at 2.55 to 2.86 Å (of which 1 O is now 3.10 Å away), and 3 O atoms have moved 0.7 to 0.8 Å towards the defect's site. At a charge of +3, with one unpaired electron and 90% of the atoms' spin on one Ta, it has 7 O at 2.06 to 3.04 Å, where Ag had 7 O at 2.55 to 2.86 Å. At a charge of +2, it has 5 O at 1.99 to 2.33 Å, where Ag had 7 O at 2.55 to 2.86 Å (of which 3 O are now 3.42 to 3.88 Å away), and lies 1.3 Å off the site, and 2 O atoms have moved 0.6 to 0.7 Å towards the defect's site.", "With self-interaction taken out, the study in r²SCAN traps an electron 0.70 eV from the conduction-band bottom, at a charge of +3. Methods can differ by half an eV or more on such a carrier, even on one structure."], "on_the_method": {"known_error": "This sort of defect wasn't checked systematically, but donors' levels deeper than 0.1 eV were 0.3 eV from measured ones on average, and anion vacancies' 0.5 eV."}}, "run_times": {"this_property": ["Our DFT code, r²SCAN single point (34 atoms, 32 k-points): 22 s on 4 vCPUs (Intel Xeon Platinum 8259CL).", "Our DFT code, HSE06 single point with band energies (34 atoms, 32 k-points, bands at 2 k-points): 96 s on 16 vCPUs (AMD EPYC).", "Our DFT code, r²SCAN single point with band energies (34 atoms, 50 k-points, bands at 4 k-points): 31 s on 4 vCPUs (Intel Xeon Platinum 8124M).", "Our DFT code, r²SCAN DFPT Γ-point phonons, permittivity and Born charges with their ground state (34 atoms, 49 k-points, further k-points of its own for the field's response): 2.8 min on 16 vCPUs (AMD EPYC).", "pydefect, finite-size charge corrections, 25 runs: 2 to 5 s each on 4 vCPUs, summing to 69 s.", "Its runs, timed or not, include those on the perfect crystal, and the semilocal search for the defect's structures."]}}